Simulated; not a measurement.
{"formula": "Rh5Cu", "space_group": "P4/mmm", "property": "Bader charges", "method": {"name": "r²SCAN, with Bader's analysis of the density", "program": "our DFT code", "known_error": "In our tests on over 100 crystals, our DFT code's and VASP's mean charges of an element differed by 0.01 e in the median, and by about 0.3 e at most, in perchlorates, where our DFT code's match a calculation with all the electrons."}, "notes": ["Sites are numbered by element in the order of the structure's list, and are given only where an element's atoms differ by 0.05 e or more.", "A Bader charge is not an oxidation state: in a salt it's usually smaller, and in an alloy it also counts how the atoms share the space.", "Our own script averages the atoms' charges, and gives any maximum of the density on a bond between two like atoms of a non-metal or metalloid to those atoms.", "Electrons between the atoms, as in an electride, count as an atom's unless the density has a maximum there."], "structure": {"cell": {"a": 2.688, "c": 11.131}, "sites": [["Rh", "1a", 0, 0, 0], ["Rh", "2g", 0, 0, 0.3382], ["Rh", "2h", 0.5, 0.5, 0.1716], ["Cu", "1d", 0.5, 0.5, 0.5]], "relaxed_in": "r²SCAN", "starting_structure": "a calculated one from the Alexandria database"}, "values": {"mean_charges_e": {"Rh": -0.04, "Cu": 0.18}, "charges_of_unlike_sites_e": {"Rh1": -0.01, "Rh2": -0.1, "Rh3": 0.02}, "mean_basin_volumes_Å3": {"Rh": 13.9, "Cu": 10.8}}, "ground_state": {"method": "r²SCAN", "program": "our DFT code", "energy_above_hull_meV_per_atom": 35, "magnetic_order": "none"}, "run_times": {"this_property": ["Our DFT code, r²SCAN single point with Bader charges (6 atoms, 1,014 k-points): 17 s on 4 vCPUs (AMD EPYC)."]}}